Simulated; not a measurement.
{"formula": "LaFe4Cm3O12", "space_group": "Pm", "property": "band gap", "method": {"name": "HSE06, without phonons or spin–orbit coupling, but for the values that name the coupling", "program": "dft", "known_error": "We have no test on such magnets, and in our tests on four magnetic dioxides of actinides HSE06 missed the measured gap by 0.3 eV on average."}, "notes": ["Excitations within a partly filled d shell can absorb light far below this gap.", "That is with the moments along c, and is only an estimate, since a magnet's band edges may be other states in the two methods.", "Coordinates of k are in the reciprocal axes of the conventional cell.", "The remaining notes are on the crystal's structure and ground state.", "Nearly all the compounds of Cm from which the hull is built are copies of like elements' compounds, so a missing competing phase is likelier than usual.", "r²SCAN+U can choose the wrong magnetic order, or give one to a crystal that really has none."], "structure": {"cell": {"a": 5.457, "b": 7.793, "c": 5.619, "beta": 90.14}, "sites": [["La", "1a", 0.0027, 0, 0.0074], ["Fe", "2c", 0.0107, 0.2515, 0.5532], ["Fe", "2c", 0.5135, 0.2521, 0.0508], ["Cm", "1a", 0.5258, 0, 0.4982], ["Cm", "1b", 0.0267, 0.5, 0.1078], ["Cm", "1b", 0.4987, 0.5, 0.6043], ["O", "1a", 0.1057, 0, 0.5708], ["O", "1a", 0.4338, 0, 0.0783], ["O", "1b", 0.6075, 0.5, 0.0213], ["O", "1b", 0.9181, 0.5, 0.5254], ["O", "2c", 0.2162, 0.3004, 0.8465], ["O", "2c", 0.3043, 0.3003, 0.3438], ["O", "2c", 0.7131, 0.2027, 0.7532], ["O", "2c", 0.8035, 0.2063, 0.2606]], "relaxed_in": "r²SCAN+U (U = 2.5 eV on Fe)", "starting_structure": "a guess, made by putting other elements into another crystal's structure, with its cell estimated from like compounds, by learned potentials and a fit to DFT's volumes"}, "values": {"band_gap_eV": 3.64, "gap_type": "direct", "valence_top_at": "zone-boundary point k = (0.5, 0.5, 0)", "conduction_bottom_at": "zone-boundary point k = (0.5, 0.5, 0)", "least_direct_gap_eV": 3.64, "band_gap_with_spin_orbit_eV": 3.2, "sizes_of_the_largest_moments_within_atomic_spheres_μB": {"Cm": 6.42, "Fe": 3.98}}, "ground_state": {"method": "r²SCAN+U", "program": "dft", "energy_above_hull_meV_per_atom": 3, "band_gap_eV": 2.59, "band_gap_with_spin_orbit_eV": 2.15, "magnetic_order": "ferrimagnetic"}, "notes_on_the_results": {"notes": ["Both edges belong to the minority spin.", "The gap with spin–orbit coupling is HSE06's, less the 0.44 eV that the coupling takes from the gap in r²SCAN+U on this structure."]}, "run_times": {"this_property": ["HSE06 single point with band energies (20 atoms, 36 k-points, bands at 10 k-points, spin-polarised): 33 min on 16 vCPUs (Intel Xeon)."]}}